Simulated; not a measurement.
{"formula": "Ag2In2Te3Se", "space_group": "C2", "property": "second-order optical susceptibility", "method": {"name": "r²SCAN perturbation theory to third order, for the electrons at low frequency with the ions held, on the structure from r²SCAN+rVV10", "program": "The DFT code, with our own scripts for the figures over directions", "known_error": "The error of these figures isn't known, since our tests against measurement counted no such run."}, "notes": ["The response has local fields but no excitons, and keeps r²SCAN's own gap, which is about 0.5 eV on its k-mesh, though a mesh can miss the band edges.", "The values leave out spin–orbit coupling.", "The remaining notes are on the crystal's structure and ground state.", "r²SCAN+rVV10 puts Cu's and Ag's filled d levels too high, so such a compound's gap is typically 0.6 to 1.1 eV too narrow, and can close.", "With spin–orbit coupling a gap in r²SCAN+rVV10 is usually too narrow, so it needn't be nearer the real one than the gap without."], "caution": "Some of these results are doubtful; see the notes after them.", "values": {"powder_d_pm_per_V": null, "largest_d_with_pump_and_harmonic_polarised_alike_pm_per_V": null}, "structure": {"cell": {"a": 13.973, "b": 6.412, "c": 6.362, "beta": 116.46}, "sites": [["Ag", "4c", 0.1181, 0, 0.8545], ["In", "4c", 0.1224, 0.4795, 0.381], ["Te", "2a", 0, 0.7389, 0], ["Te", "4c", 0.2502, 0.7359, 0.7578], ["Se", "2b", 0, 0.2462, 0.5]], "relaxed_in": "r²SCAN+rVV10", "starting_structure": "a calculated one from the Open Quantum Materials Database"}, "ground_state": {"method": "r²SCAN+rVV10", "program": "dft", "energy_above_hull_meV_per_atom": 6, "magnetic_order": "none"}, "notes_on_the_results": {"notes": ["This run failed a check, so its figures are only in these notes, as calculated, and aren't given as values. In r²SCAN+rVV10 the least direct gap is only 0.49 eV, under our limit of 0.7 eV, below which a response of third order depends strongly on the gap, and may not be converged.", "d = χ⁽²⁾/2 in pm/V, with x along a, y along b and z normal to both: d₂₃ = +115, d₁₆ = −114, d₁₄ = +101, d₂₂ = +8.65, and symmetry gives the rest.", "Kurtz and Perry's root mean square over orientations, as for a powder, is 129 pm/V. With the pump and its harmonic polarised alike, d reaches 179 pm/V, at θ = 41° from z and φ = 64° from x.", "The electrons' refractive index at low frequency is 3.059 for light polarised along b; 3.066 at θ = 1° from z and φ = 0° from x; 3.116 along a (x lies along a, and z is normal to a and b). Miller's ratio, the powder's d over the cube of the mean susceptibility of 8.49, is 0.211 pm/V. The run bounds its own numerical error at 0.13 pm/V in an entry of d."]}, "run_times": {"this_property": ["r²SCAN DFPT Raman tensors and χ⁽²⁾ with their ground state (8 atoms, 4×4×4 k-mesh, 7×7×7 k-mesh for the density and further k-points of its own for the field's response): 35 min on 16 vCPUs (AMD EPYC)."]}}